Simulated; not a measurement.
{"step": "CH3CH2CH2N(CH3)CH3* → CH3CHCH2N(CH3)CH3* + H*", "face": "NiSi(010)", "about": "Part of a network of reactions for the thermal atomic layer deposition of NiSi on itself. The slab was cut from the crystal at rev-vdW-DF2's lattice (a = 5.156, b = 3.364, c = 5.600 Å), and is 6.7 Å thick, with its lowest 40% of atoms held and Ni and Si outermost. In rev-vdW-DF2 its surface energy is 16% above that of the lowest face that was tried, (111), at chemical potentials midway between those of the film's equilibria with its two neighbouring solids. In rev-vdW-DF2's tests of this slab with Cl, CO and an adatom, a finer k-mesh than the energies' moved an energy of adsorption by up to 0.01 eV (0.9%), a wider cell (where the site was the same) by 0.05 eV (3.9%), and more held layers by 0.03 eV (2.3%), where the percentages are of those energies' mean size. Large adsorbates in the wide cell also shift the top atoms sideways, by up to 0.5 Å, which those tests don't cover. ", "method": "Plane-wave PAW DFT in our DFT code. rev-vdW-DF2 made the structures and vibrations, from starts that learned potentials proposed, and r²SCAN+rVV10, optB88-vdW and RPBE are single points on those structures. optB88-vdW is close kin to rev-vdW-DF2, so their agreement shows little, and RPBE has no dispersion, so it binds large fragments too weakly. A star marks what is adsorbed. Each fragment is alone in its cell on a clean face, where a film that grows is crowded and rough. Energies are electronic, with no zero-point energy unless they say so. The slab is Ni40Si40, with its lowest 32 atoms held, in a cell of 1.16 nm² by 25 Å, with a dipole correction. Its k-mesh is 2×2 shifted for structures and 3×3 shifted for energies, which are extrapolated from a Gaussian smearing of 0.2 eV. Each energy had a search for lower electronic states. rev-vdW-DF2's also tested for a magnet, and the other methods have spin only where it found one. Wavenumbers are with the slab held still, so by the reduced mass the stretch of a bond to one of its atoms is too low, by up to about half where that atom is much the lighter. Reactants and products are each at their lowest found, and apart, from runs that aren't among those timed here. Free molecules and solids were relaxed in rev-vdW-DF2 too, in cells and meshes of their own, and each method has one cutoff for them and the slab. Atoms count as bonded within 1.22 times the sum of their covalent radii plus 0.1 Å, and hollows of different stacking aren't told apart.", "search": "The learned potential PET-MAD began 18 scans and 40 guesses with the bonds half made, and refined the lowest, which it also tried at 24 other places. Another learned potential climbed from 32 copies of the lowest tops. DFT tried 2 of the lowest paths, and a lower one may exist. Moves between sites and conformers are taken to be faster than the step. One calculator jumped between all these structures, which is the likely cause of any warning on its trajectory's energy.", "known_errors": ["Against 15 barriers of small molecules on Ru, Rh, Ir and NiAl, derived from measurements (three are those of functionals that match molecular beams, one of them RPBE), the mean absolute error was 0.41 eV (46% of the mean size) in rev-vdW-DF2, 0.50 (55%) in r²SCAN+rVV10, 0.35 (39%) in optB88-vdW and 0.16 (18%) in RPBE. On average rev-vdW-DF2 put the 7 from the gas 0.56 eV (77%) too low, the 5 splittings on the surface 0.29 eV (31%) too low and the 3 recombinations 0.28 eV (22%) too high. In rev-vdW-DF2, 29 differences between them of over 0.2 eV (0.87 on average) were 58% off, and 86% had the right sign. So rev-vdW-DF2 missed our pass mark (0.2 eV and 25%, with differences under 50% off and 85% right in sign). RPBE met it. Trends between faces are barely tested. No measured case had a halogen, a precursor or a large ligand, or was on Mo or a silicide.", "A random 162 steps were searched again on PET-MAD alone, about three times as hard and from another seed. In rev-vdW-DF2 its top was over 0.1 eV lower (about 14% of a typical barrier) in 24, and that much higher in 11. Only 10 of the lower ones were converged saddles that lead to the products, and those were at most 0.5 eV lower.", "As a test of the program alone, VASP made r²SCAN+rVV10 single points on the same structures for 1099 steps of smaller fragments without spin. Its barriers differed from our DFT code's by a mean 0.004 eV (0.6% of their mean size), and by at most 0.03."], "outcome": "The top is a saddle that was converged on DFT's forces, with a negative curvature along its mode. DFT relaxations from its two sides gave the structures before and after it. Those could stop at 0.05 eV/Å, so either may be a shelf and no true minimum.", "top_above_the_reactants_eV": {"rev-vdW-DF2": 0.94, "r²SCAN+rVV10": 0.95, "optB88-vdW": 1.04, "RPBE": 1.16, "range": "0.22 eV, 22% of their mean size (0.10 eV without RPBE)"}, "top_above_the_free_molecule_eV": {"rev-vdW-DF2": -0.34, "r²SCAN+rVV10": -0.57, "optB88-vdW": -0.3, "RPBE": 1.22, "range": "1.79 eV, 295% of their mean size (0.27 eV without RPBE)", "signs": "differ, but only by RPBE's"}, "reaction_energy_eV": {"rev-vdW-DF2": -0.64, "r²SCAN+rVV10": -0.89, "optB88-vdW": -0.6, "RPBE": -0.37, "range": "0.52 eV, 83% of their mean size (0.29 eV without RPBE)", "signs": "agree"}, "rates": {"about": "By transition-state theory, at kT/h over the highest in free energy of the top and the two sides, with no tunnelling, diffusion or count of equivalent paths. Where two fragments meet, a constant is per site, and is to be multiplied by both coverages. The adsorbate's atoms vibrate harmonically on a rigid slab, with imaginary modes and those under 50 cm⁻¹ raised to that, which understates the entropy of what is loosely bound.", "°C": [200, 300, 400], "forward": {"rev-vdW-DF2_zero_point_change_to_the_top_eV": -0.15, "rev-vdW-DF2_prefactor_over_the_top_at_300_°C_per_s": "9.8e+11", "log10_rate_constant_per_s": {"rev-vdW-DF2": [3.5, 5.0, 6.1], "r²SCAN+rVV10": [3.4, 4.9, 6.0], "optB88-vdW": [2.5, 4.1, 5.3], "RPBE": [1.2, 3.1, 4.4], "range": [2.3, 1.9, 1.7], "range_without_RPBE": [1.0, 0.9, 0.8]}}, "backward": {"rev-vdW-DF2_zero_point_change_to_the_top_eV": -0.05, "rev-vdW-DF2_prefactor_over_the_top_at_300_°C_per_s": "1.1e+13", "log10_rate_constant_per_s": {"rev-vdW-DF2": [-3.3, -0.4, 1.6], "r²SCAN+rVV10": [-6.1, -2.7, -0.3], "optB88-vdW": [-4.0, -0.9, 1.2], "RPBE": [-2.8, 0.0, 2.0], "range": [3.3, 2.7, 2.3], "range_without_RPBE": [2.8, 2.3, 1.9]}}, "from_the_gas": {"about": "Of an ideal gas that is trapped at every collision, and then either leaves or takes this step, on 15 sites a nm².", "collisions_per_site_and_s_at_10_Pa": [8600.0, 7900.0, 7300.0], "log10_chance_per_collision": {"rev-vdW-DF2": [-1.8, -2.5, -2.9], "r²SCAN+rVV10": [-0.1, -0.6, -1.2], "optB88-vdW": [-2.2, -2.8, -3.2], "RPBE": [-18.5, -16.2, -14.6], "range": [18.4, 15.6, 13.4], "range_without_RPBE": [2.1, 2.2, 2.0]}}}, "in_rev-vdW-DF2": {"apart": {"CH3CH2CH2N(CH3)CH3*": "N to 1 Si", "CH3CHCH2N(CH3)CH3*": "C to 1 Si; N to 1 Si", "H*": "H to 1 Si"}, "along_the_path": {"before": {"eV_against_the_top_on_the_structures_mesh": -0.95, "parting_C5–H7_Å": 1.11, "bonded": "N to 1 Si"}, "top": {"eV_against_the_top_on_the_structures_mesh": 0.0, "parting_C5–H7_Å": 1.59, "bonded": "C to 1 Ni; H to 1 Ni; N to 1 Si"}, "after": {"eV_against_the_top_on_the_structures_mesh": -0.16, "parting_C5–H7_Å": 2.15, "bonded": "C to 1 Ni; H to 2 Ni; N to 1 Si"}}, "at_the_top": {"bonds_to_the_slab_Å": {"C5–Ni(s)": [2.17], "H7–Ni(s)": [1.54], "N11–Si(s)": [2.05]}, "own_bonds_Å": {"C1–C5": 1.53, "C5–C8": 1.52, "C8–N11": 1.5, "N11–C12": 1.49, "N11–C16": 1.49}, "bader_charge_e": -0.26, "bader_charges_e": {"C1": 0.03, "C5": -0.13, "C8": 0.28, "N11": -1.12, "C12": 0.27, "C16": 0.26}, "work_function_eV": {"clean": 5.01, "with_it": 3.77}, "d_band_centre_of_the_bonded_atoms_when_clean_eV": -1.77, "largest_move_of_a_slab_atom_Å": 0.34, "wavenumbers_cm-1": "713i 59 97 112 161 194 220 222 248 262 277 308 373 428 444 490 511 634 805 891 908 951 982 993 1021 1068 1085 1113 1159 1173 1204 1264 1291 1344 1362 1376 1396 1411 1414 1422 1433 1434 1436 1438 1721 2838 2904 2909 2912 2921 2972 2974 2982 2995 3001 3003 3030", "structure_Å": "C1 0.00 0.00 3.15; H2 0.30 -0.06 4.21; H3 -0.11 1.06 2.89; H4 -0.99 -0.47 3.05; C5 1.02 -0.69 2.25; H6 1.99 -0.17 2.33; H7 0.71 0.26 1.01; C8 1.17 -2.13 2.73; H9 0.23 -2.67 2.58; H10 1.39 -2.13 3.82; N11 2.26 -2.94 2.08; C12 3.59 -2.47 2.55; H13 3.73 -1.41 2.31; H14 3.68 -2.63 3.63; H15 4.37 -3.05 2.03; C16 2.08 -4.35 2.53; H17 1.14 -4.74 2.13; H18 2.08 -4.38 3.63; H19 2.92 -4.96 2.14; Ni(s) 0.39 -0.99 0.19; Si(s) 1.90 -2.71 0.07"}}, "notes": ["No barrier was sought between the gas and its adsorbed state."], "run_times": ["a search for a fragment's poses with the learned potential PET-MAD (99 atoms): 833 s on 16 vCPUs (AMD EPYC).", "a search for a step's saddles with the learned potential PET-MAD (99 atoms): 1,429 s on 16 vCPUs (Intel Xeon).", "rev-vdW-DF2 search for a saddle and its ends in our DFT code, with the learned potential PET-MAD choosing the steps (99 atoms): 790 s on 16 vCPUs (Intel Xeon).", "rev-vdW-DF2 relaxation of a slab in our DFT code (80 atoms): 40 s on 16 vCPUs (Intel Xeon).", "rev-vdW-DF2 single point on a slab in our DFT code, with a search for lower electronic states, 3 runs (80 to 99 atoms): 38 to 545 s each on 16 vCPUs (AMD EPYC, Intel Xeon).", "r²SCAN+rVV10 single point on a slab in our DFT code, with a search for lower electronic states, 2 runs (80 to 99 atoms): 363 to 477 s each on 16 vCPUs (Intel Xeon).", "optB88-vdW single point on a slab in our DFT code, with a search for lower electronic states, 2 runs (80 to 99 atoms): 35 to 118 s each on 16 vCPUs (AMD EPYC, Intel Xeon).", "RPBE single point on a slab in our DFT code, with a search for lower electronic states, 2 runs (80 to 99 atoms): 28 to 86 s each on 16 vCPUs (AMD EPYC, Intel Xeon).", "searches for saddles and their ends with a learned potential, and not DFT (99 atoms): 20 s on one shared H100.", "rev-vdW-DF2 force constants of an adsorbate by finite differences in our DFT code, 4 runs (99 atoms): 554 to 1,036 s each on 16 vCPUs (AMD EPYC, Intel Xeon)."]}